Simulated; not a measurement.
{"subject": "rutile GeO₂ with Hf on 4.17% of the Ge sites (1.5×10²¹ cm⁻³)", "series": ["Dopants on 4.17% of the Ge sites of rutile GeO₂ (1.5×10²¹ cm⁻³)", "Hf on Ge in rutile GeO₂"], "host": {"name": "rutile GeO₂", "space_group": "P4_2/mnm", "conventional_vectors_ang": {"a": [4.412, 0.0, 0.0], "b": [0.0, 4.412, 0.0], "c": [0.0, 0.0, 2.87]}, "about": "Its lattice was relaxed beforehand in our DFT code, with r²SCAN.", "conduction_edge_at": "Γ", "valence_edge_at": "Γ"}, "cell": {"about": "One neutral dopant in a periodic cell with the undoped lattice, so the dopants form an ordered array, all of them substitutional, with no pairs, clusters or compensating defects. It doesn't show whether so much can be dissolved, or how much of it would be active in a real sample. In particular, one neutral dopant can't form a negative DX centre by taking another's electron.", "formula": "Ge23O48Hf", "nearest_dopants_apart_ang": 8.8, "vectors_ang": [[0.0, 8.823, 0.0], [-8.823, 0.0, 0.0], [4.412, 4.412, 8.61]]}, "structure": {"method": "r²SCAN in VASP 6.6.1 (our patched build), on a k-mesh of 3×3×3, through Γ, with our own optimiser. PBEsol first relaxed 6 starts with no symmetry in a cell of 72 atoms: the dopant on its site, with its neighbours moved out or in, with a bond broken in either of two ways, and shaken. r²SCAN then relaxed the lowest few there, each with the symmetry that it nearly had, and the best once more with no symmetry and a bond stretched. A form with less symmetry is taken only if it's lower by about 0.03 eV. In r²SCAN, a dopant whose valence differs from the replaced atom's began with a moment, and unless one is given lost it, or was lower without it. A hybrid's own relaxation, which wasn't run, might trap a carrier that this leaves free.", "site": "Ge site, beside 6 O", "point_group": "mmm", "keeps_the_site's_symmetry": true, "dopant's_move_ang": 0.0, "bonds_ang": ["O 2.016", "O 2.016", "O 2.016", "O 2.016", "O 2.020", "O 2.020"], "the_replaced_atom's_bonds_ang": ["O 1.878", "O 1.878", "O 1.878", "O 1.878", "O 1.908", "O 1.908"], "atoms_near_the_dopant_ang": ["Hf 0.000 0.000 0.000", "O -0.897 0.897 1.567", "O -0.897 0.897 -1.567", "O 0.897 -0.897 1.567", "O 0.897 -0.897 -1.567", "O 1.429 1.428 0.000", "O -1.428 -1.428 0.000", "Ge 0.000 0.000 -2.928", "Ge 0.000 0.000 2.928", "O -3.036 1.332 0.000", "O -1.332 3.036 0.000", "O 1.333 -3.036 0.000", "O 3.036 -1.332 0.000", "O 1.360 1.360 -2.871", "O -1.360 -1.360 2.871", "O -1.360 -1.360 -2.871", "O 1.360 1.360 2.871", "Ge -2.220 2.220 1.456", "Ge 2.220 -2.220 1.456", "Ge -2.220 2.220 -1.456", "Ge 2.220 -2.220 -1.456", "Ge 2.242 2.242 1.444", "Ge 2.242 2.242 -1.444", "Ge -2.242 -2.242 1.444", "Ge -2.242 -2.242 -1.444", "O 0.865 3.564 1.436", "O 3.564 0.866 1.436", "O 0.865 3.564 -1.436", "O 3.564 0.866 -1.436", "O -3.564 -0.865 1.436", "O -0.865 -3.564 1.436", "O -3.564 -0.866 -1.436", "O -0.865 -3.564 -1.436"]}, "lattice_strain": {"method": "r²SCAN in VASP 6.6.1 (our patched build): the doped cell's stress, less the undoped cell's and corrected for the plane waves' cutoff and the forces left on its atoms, over the host's stiffness. This is the strain that would free the cell, to first order, averaged over the dopant's orientations. It includes the free carriers' own effect. The bands below are at the undoped lattice, and the gap's further change is the undoped host's under this strain, in r²SCAN.", "known_error": "Against measured lattices, for 17 dopants in Si, Ge, diamond, GaAs, GaSb and two oxides, the median error in the strain over the dopants' density was 0.25 Å³, or 9%, with every sign right, which passed our check. In those oxides, Nb's in SrTiO₃ was 1% too large, and Sn's in In₂O₃ 37% too small. It has no layered host.", "mean_linear_strain_percent": 0.478, "by_axis_percent": {"across c": 0.437, "along c": 0.56}, "linear_strain_over_the_dopants'_density_ang3": 3.21, "gap's_further_change_eV": -0.203}, "bands": {"method": "Each method is a self-consistent run in VASP 6.6.1 (our patched build) on the structure above, with a Gaussian smearing of 0.08 eV and no spin–orbit coupling. Our own script unfolds its orbitals by projecting them on the host's Bloch states. A doped cell's band edge is where most of the weight of the host's edge state has gone, so the dopant's own states may lie in the gap beyond it. Where the dopant splits degenerate states, an edge or valley is the mean of those that fold onto one k-point of the cell. Changes are from the same cell with no dopant, and an edge's own shift is against the mean potential at the cores of the host's atoms beyond the dopant's neighbours. A share on an atom is that of the weight within all the atoms' spheres. Carriers count as free where over half of their orbital (or 35%, if that gives a whole number of them) lies on the host's few states nearest the edge, or nearly all on its nearest dozen, and the edge itself holds some. Two filled orbitals that share one such state evenly count as one. The plane waves reach 430 eV, with the PAW files Ge_d_GW, Hf_pv and O_GW. The array folds host states near the conduction edge onto each other, and the dopant's self-consistent potential mixes them. The scattering potential is the root-mean-square matrix element between those that first become nearly level, about 1.54 eV from the edge and 0.73 Å⁻¹ apart, times the cell's volume. Where a second band is nearly level at the same wavevector, the mean includes the element with it too, which may be zero by symmetry. In the Born approximation the rate of scattering between them goes as its square. It isn't a mobility, and says nothing of scattering between other states. It's left out where the dopant mixes them strongly with further levels. Levels are from the doped cell's valence edge, and their ranges are over the k-points that were run. The dopant's own are the states with over a quarter of their weight on it, within the energies that were looked at.", "known_error": "For 11 isovalent dopants in tetrahedral hosts and In₂O₃, HSE06's change of gap, with the lattice free, always had the measured sign, and a median error of 0.02 eV, or 18% (15 to 34% in the meta-GGAs). It missed our check on the differences between one host's dopants. In our tests on F in ZnO and Al in Si, a cutoff of 620 eV with finer grids moved the meta-GGAs' change of gap, Fermi level and mass by at most 1%. For Al in 54 atoms of Si, a finer k-mesh moved HSE06's by 3%, 1% and under 1%. The array's shape matters. For 147 dopants in two shapes of cell, scaled to one concentration, r²SCAN's change of gap differed by a median of 0.012 eV (28% of it), and for one in ten by over 0.04 eV, or more than its own size.", "HSE06, a screened hybrid": {"k_mesh": "2×2×2, shifted off Γ", "spin": "It was run without spin.", "outcome": "It gives no free carriers.", "undoped_gap_eV": 3.72, "gap_change_eV": 0.219, "conduction_edge": {"shift_eV": 0.212, "weight_kept_percent": 94, "on_the_dopant_percent": 0.5}, "valence_edge": {"shift_eV": -0.007, "weight_kept_percent": 99, "on_the_dopant_percent": 0.1}, "gap_between_the_cell's_filled_and_empty_bands_at_the_k_points_run_eV": 3.939, "conduction_band_at_the_level_that_one_electron_for_each_dopant_would_reach": {"slope_over_the_undoped_band's": 0.94, "with_only_the_seven_nearest_put_down_to_the_array": 0.94, "with_the_array's_own_slowing": 0.92, "weight_kept_percent": 95, "on_the_dopant_percent": 0.7, "mostly_in_its_shell": "d", "on_the_replaced_atom_when_undoped_percent": 2.4}, "scattering_potential_for_electrons_eV_ang3": 31.0, "dopant's_own_levels": [{"shell": "d", "lies": "in the conduction band", "mean_eV": 6.1, "range_eV": [6.1, 6.1], "filled_percent": 0, "on_the_dopant_percent": 41}, {"shell": "d", "lies": "in the conduction band", "mean_eV": 6.86, "range_eV": [6.57, 7.08], "filled_percent": 0, "on_the_dopant_percent": 39}], "energies_looked_at_eV": [-1.2, 7.4]}, "r²SCAN, a meta-GGA": {"k_mesh": "4×4×4, shifted off Γ", "spin": "It was run without spin.", "outcome": "It gives no free carriers.", "undoped_gap_eV": 2.453, "gap_change_eV": 0.221, "conduction_edge": {"shift_eV": 0.21, "weight_kept_percent": 94, "on_the_dopant_percent": 0.6}, "valence_edge": {"shift_eV": -0.011, "weight_kept_percent": 99, "on_the_dopant_percent": 0.1}, "gap_between_the_cell's_filled_and_empty_bands_at_the_k_points_run_eV": 2.675, "conduction_band_at_the_level_that_one_electron_for_each_dopant_would_reach": {"slope_over_the_undoped_band's": 0.95, "with_only_the_seven_nearest_put_down_to_the_array": 0.94, "with_the_array's_own_slowing": 0.92, "weight_kept_percent": 95, "on_the_dopant_percent": 0.7, "mostly_in_its_shell": "d", "on_the_replaced_atom_when_undoped_percent": 2.3}, "scattering_potential_for_electrons_eV_ang3": 30.0, "dopant's_own_levels": [{"shell": "d", "lies": "in the conduction band", "mean_eV": 4.81, "range_eV": [4.52, 4.93], "filled_percent": 0, "on_the_dopant_percent": 50}], "energies_looked_at_eV": [-1.2, 6.2]}, "TASK, a meta-GGA made for band gaps": {"k_mesh": "4×4×4, shifted off Γ", "spin": "It was run without spin.", "outcome": "It gives no free carriers.", "undoped_gap_eV": 3.386, "gap_change_eV": 0.22, "conduction_edge": {"shift_eV": 0.203, "weight_kept_percent": 94, "on_the_dopant_percent": 0.5}, "valence_edge": {"shift_eV": -0.017, "weight_kept_percent": 99, "on_the_dopant_percent": 0.0}, "gap_between_the_cell's_filled_and_empty_bands_at_the_k_points_run_eV": 3.606, "conduction_band_at_the_level_that_one_electron_for_each_dopant_would_reach": {"slope_over_the_undoped_band's": 0.94, "with_only_the_seven_nearest_put_down_to_the_array": 0.93, "with_the_array's_own_slowing": 0.91, "weight_kept_percent": 94, "on_the_dopant_percent": 0.8, "mostly_in_its_shell": "d", "on_the_replaced_atom_when_undoped_percent": 2.4}, "scattering_potential_for_electrons_eV_ang3": 31.0, "dopant's_own_levels": [{"shell": "d", "lies": "in the conduction band", "mean_eV": 5.73, "range_eV": [5.59, 5.85], "filled_percent": 0, "on_the_dopant_percent": 49}, {"shell": "d", "lies": "in the conduction band", "mean_eV": 6.39, "range_eV": [6.12, 6.7], "filled_percent": 0, "on_the_dopant_percent": 35}], "energies_looked_at_eV": [-1.2, 7.1]}, "LAK, a meta-GGA made for gaps and bonding": {"k_mesh": "4×4×4, shifted off Γ", "spin": "It was run without spin.", "outcome": "It gives no free carriers.", "undoped_gap_eV": 2.87, "gap_change_eV": 0.222, "conduction_edge": {"shift_eV": 0.21, "weight_kept_percent": 94, "on_the_dopant_percent": 0.6}, "valence_edge": {"shift_eV": -0.012, "weight_kept_percent": 99, "on_the_dopant_percent": 0.1}, "gap_between_the_cell's_filled_and_empty_bands_at_the_k_points_run_eV": 3.092, "conduction_band_at_the_level_that_one_electron_for_each_dopant_would_reach": {"slope_over_the_undoped_band's": 0.95, "with_only_the_seven_nearest_put_down_to_the_array": 0.94, "with_the_array's_own_slowing": 0.92, "weight_kept_percent": 95, "on_the_dopant_percent": 0.7, "mostly_in_its_shell": "d", "on_the_replaced_atom_when_undoped_percent": 2.4}, "scattering_potential_for_electrons_eV_ang3": 30.0, "dopant's_own_levels": [{"shell": "d", "lies": "in the conduction band", "mean_eV": 5.11, "range_eV": [4.87, 5.25], "filled_percent": 0, "on_the_dopant_percent": 56}, {"shell": "d", "lies": "in the conduction band", "mean_eV": 6.33, "range_eV": [5.59, 6.68], "filled_percent": 0, "on_the_dopant_percent": 50}], "energies_looked_at_eV": [-1.2, 6.6]}, "agreement": "The methods agree on the number of free carriers. At the undoped lattice the gap widens in HSE06, r²SCAN, TASK and LAK."}, "run_times": ["PBEsol relaxation of a doped cell in VASP, 6 runs (72 atoms): 406 to 684 s each on 8 vCPUs (AMD EPYC, Intel Xeon).", "r²SCAN relaxation of a doped cell in VASP, 2 runs (72 atoms): 787 to 1,915 s each on 32 vCPUs (AMD EPYC, Intel Xeon).", "r²SCAN stress of the doped cell in VASP (72 atoms): 808 s on 32 vCPUs (AMD EPYC).", "r²SCAN stress of the undoped cell in VASP (72 atoms): 632 s on 32 vCPUs (Intel Xeon).", "r²SCAN bands of the doped cell in VASP (72 atoms): 662 s on 32 vCPUs (AMD EPYC).", "r²SCAN bands of the undoped cell in VASP (72 atoms): 678 s on 32 vCPUs (AMD EPYC).", "TASK bands of the doped cell in VASP (72 atoms): 734 s on 32 vCPUs (AMD EPYC).", "TASK bands of the undoped cell in VASP (72 atoms): 548 s on 32 vCPUs (AMD EPYC).", "LAK bands of the doped cell in VASP (72 atoms): 471 s on 32 vCPUs (AMD EPYC).", "LAK bands of the undoped cell in VASP (72 atoms): 404 s on 32 vCPUs (AMD EPYC).", "HSE06 bands of the doped cell in VASP (72 atoms): 4,022 s on 32 vCPUs (Intel Xeon).", "HSE06 bands of the undoped cell in VASP (72 atoms): 4,300 s on 32 vCPUs (Intel Xeon)."]}